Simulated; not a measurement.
{"formula": "LaNiPdGa2", "space_group": "P4/nmm", "property": "relaxed structure and formation energy", "method": {"name": "r²SCAN", "program": "dft", "known_error": "On alloys and other crystals with few anions or none in our tests, it missed measured formation enthalpies by 0.05 eV per atom and volumes by 1.5% on average. Its competing phases and elements may have used any of our builds. Put on one zero, their energies agreed within 0.13 meV per atom in nine of ten, but about one magnetic run in fifty ended in another state."}, "notes": ["A learned potential took the relaxation's first steps, and DFT finished it. No distortion of lower symmetry was looked for, except any that an order of spins or orbitals brings, so the crystal may be unstable against one.", "The hull is built from a list of measured and predicted phases of these elements, in the same method. Most of those were relaxed by a learned potential and then loosely by DFT, which in a few left the potential's cell as it was.", "In our tests the cohesive energies of 22 transition metals missed by 0.4 eV per atom on average, and a compound carries its elements' errors in proportion.", "The states at the Fermi level are averaged over about 0.1 eV.", "A label such as Ga1 counts that element's sites, in the structure's order.", "Our list of phases has no other structure of this formula, so none was compared."], "caution": "Some of these results are doubtful; see the notes after them.", "values": {"formation_energy_eV_per_atom": -0.722, "energy_above_hull_meV_per_atom": 4, "cohesive_energy_eV_per_atom": 4.39, "band_gap_eV": 0.0, "states_at_fermi_level_per_eV_per_atom": 0.83, "unenhanced_sommerfeld_coefficient_mJ_per_K2_per_mol_of_atoms": 1.97, "density_g_per_cm3": 8.04, "volume_Å3_per_atom": 18.31, "magnetic_order": "none", "dimensions_of_bonding": 3, "is_polar": false, "nearest_neighbours_Å": {"Ni–Ga": 2.39, "Pd–Ga": 2.55, "La–Ga": 3.22}, "neighbours": {"La": "8 Ga (4 at 3.22 and 4 at 3.26 Å), 4 Ni at 3.24 Å and 4 Pd at 3.38 Å", "Ni": "5 Ga (1 at 2.39 and 4 at 2.47 Å) and 4 La at 3.24 Å", "Pd": "4 Ga at 2.55 Å, 4 Pd at 3.02 Å and 4 La at 3.38 Å [distorted cuboctahedron]", "Ga1": "4 Ni at 2.47 Å, 4 Ga at 3.02 Å and 4 La at 3.22 Å", "Ga2": "1 Ni at 2.39 Å, 4 Pd at 2.55 Å and 4 La at 3.26 Å"}, "shortest_distances_of_other_pairs_Å": {"Ni–Ni": 3.91}, "lowest_mixture_of_other_formulas": [{"formula": "LaNi2Ga3", "space_group": "Cmcm", "share_of_atoms": 0.6, "formation_energy_eV_per_atom": -0.612, "structure_is_by_analogy": true}, {"formula": "LaPd2Ga", "space_group": "Pnma", "share_of_atoms": 0.4, "formation_energy_eV_per_atom": -0.898, "structure_is_from": "the Materials Project"}], "energy_above_that_mixture_meV_per_atom": 4}, "structure": {"origin_choice": 2, "cell": {"a": 4.267, "c": 10.058}, "sites": [["La", "2c", 0.25, 0.25, 0.2604], ["Ni", "2c", 0.25, 0.25, 0.6235], ["Pd", "2a", 0.75, 0.25, 0], ["Ga", "2b", 0.75, 0.25, 0.5], ["Ga", "2c", 0.25, 0.25, 0.8616]], "relaxed_in": "r²SCAN", "before_relaxation": {"source": "a guess, made by putting other elements into another crystal's structure, and relaxing or resizing it with learned potentials", "space_group": "P4/nmm", "origin_choice": 2, "cell": {"a": 4.284, "c": 9.991}, "sites": [["La", "2c", 0.25, 0.25, 0.2609], ["Ni", "2c", 0.25, 0.25, 0.6227], ["Pd", "2a", 0.75, 0.25, 0], ["Ga", "2b", 0.75, 0.25, 0.5], ["Ga", "2c", 0.25, 0.25, 0.8614]]}}, "notes_on_the_results": {"notes": ["In a separate calculation of its elastic constants at 0 K, a strain lowered the structure's energy, so it came out mechanically unstable. These values are for it undistorted.", "The formation energy is relative to double hcp La, ferromagnetic fcc Ni, fcc Pd (ferromagnetic in r²SCAN, unlike the real metal; the moments lower that metal by about 10 meV per Pd atom) and α-Ga.", "The relaxed crystal is itself among the listed phases, one built by analogy with a form of LaPdPtGa₂.", "No lower state came from starting with parallel or opposed spins. The first, coarse run had moments, which died in the relaxation."]}, "run_times": {"relaxation_and_ground_state": ["The learned potential PET-OMat, first guess at the structure, which DFT may not use (10 atoms): 8 s on 4 vCPUs (Intel Xeon).", "r²SCAN single point, 8 runs (10 atoms): from 11 s (192 k-points, light settings) to 25 s (192 k-points, spin-polarised, light settings) on 4 vCPUs (AMD EPYC), summing to 2.2 min.", "r²SCAN single point, 4 runs (20 atoms, spin-polarised, light settings): from 14 s (98 k-points) to 23 s (96 k-points) on 16 vCPUs (AMD EPYC), summing to 72 s.", "r²SCAN relaxation, 3 runs (10 atoms, 6 steps): from 15 s (486 k-points) to 18 s (196 k-points, spin-polarised) on 16 vCPUs (AMD EPYC), summing to 49 s.", "r²SCAN single point with band energies (10 atoms, 256 k-points, bands at 126 k-points): 11 s on 16 vCPUs (AMD EPYC).", "Together these used 45 vCPU-minutes."]}}